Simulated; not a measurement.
{"formula": "Sr2RhSn8", "space_group": "P4/mmm", "property": "plasma frequency and Fermi velocity", "method": {"name": "r²SCAN", "program": "The DFT code and BoltzTraP2 26.3.1", "known_error": "In our tests on 28 metals, its plasma frequencies missed the measured ones by 13% in the median and were mostly too high, most of all in the magnets Fe and FeSn, at 1.7 and 2.6 times the measured."}, "notes": ["BoltzTraP2 interpolated the bands from 1155 irreducible k-points. The sums over the Fermi surface are at 300 K, without spin–orbit coupling. The plasma frequency is Drude's, unscreened. All electrons are taken to have one mean free path λ, which isn't calculated. Correlations that make electrons heavier are left out.", "The remaining notes are on the crystal's structure and ground state.", "r²SCAN puts grey tin, the reference for Sn, about 0.1 eV per atom too far below white tin, the metal (against the real difference in Mehl et al., arXiv:2010.07168). So a metal's formation energy can be about 0.1 eV too high for each Sn atom, as our fit to measured intermetallics also finds, with a wide scatter. That changes its energy above the hull only where elemental Sn is a competing phase."], "values": {"plasma_frequency_eV": 3.3, "rms_fermi_velocity_1e5_m_per_s": 6.58, "resistivity_times_mean_free_path_1e-16_ohm_m2": 32.1, "lowest_plasma_frequency_eV": 2.59, "highest_plasma_frequency_eV": 3.6, "resistivity_times_mean_free_path_along_best_axis_1e-16_ohm_m2": 27.8, "resistivity_times_mean_free_path_along_worst_axis_1e-16_ohm_m2": 46.4}, "structure": {"cell": {"a": 4.77, "c": 12.705}, "sites": [["Sr", "2g", 0, 0, 0.3042], ["Rh", "1a", 0, 0, 0], ["Sn", "2e", 0, 0.5, 0.5], ["Sn", "2h", 0.5, 0.5, 0.3018], ["Sn", "4i", 0, 0.5, 0.1171]], "relaxed_in": "r²SCAN", "starting_structure": "a calculated one from the Alexandria database"}, "ground_state": {"method": "r²SCAN", "program": "dft", "energy_above_hull_meV_per_atom": 81, "magnetic_order": "none"}, "notes_on_the_results": {"notes": ["The plasma frequency is 3.60 eV in the ab plane and 2.59 along c, with a root mean square of 3.30. On their own k-mesh, these sums have 0.25 states per eV and atom at the Fermi level.", "The resistivity times λ is 27.8 × 10⁻¹⁶ Ω m² in the ab plane and 46.4 along c, with a harmonic mean of 32.1."]}, "run_times": {"this_property": ["r²SCAN single point with band energies (11 atoms, 144 k-points, bands at 40 k-points): 51 s on 4 vCPUs (Intel Xeon).", "r²SCAN single point with band energies, 8 runs (11 atoms, 144 k-points): from 19 s (bands at 84 k-points) to 67 s (bands at 320 k-points) on 16 vCPUs (Intel Xeon), summing to 5.6 min.", "BoltzTraP2, band interpolation and Boltzmann transport, 5 runs (11 atoms): from 4 s (5 bands, 40 irreducible k-points) to 12 s (6 bands, 1,155 irreducible k-points) on 4 vCPUs, summing to 30 s.", "Together these used 95 vCPU-minutes."]}}